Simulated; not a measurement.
{"formula": "VCr2Ge", "space_group": "Ama2", "property": "plasma frequency and Fermi velocity", "method": {"name": "r²SCAN", "program": "The DFT code and BoltzTraP2 26.3.1", "known_error": "In our tests on 28 metals, its plasma frequencies missed the measured ones by 13% in the median and were mostly too high, most of all in the magnets Fe and FeSn, at 1.7 and 2.6 times the measured."}, "notes": ["BoltzTraP2 interpolated the bands from 463 irreducible k-points. The sums over the Fermi surface are at 300 K, without spin–orbit coupling. The plasma frequency is Drude's, unscreened. All electrons are taken to have one mean free path λ, which isn't calculated. Correlations that make electrons heavier are left out.", "These are the figures of the magnetic order that is given, and can change much with that order.", "The remaining notes are on the crystal's structure and ground state.", "r²SCAN puts the magnetic metals Cr, Fe and Co too low in energy beside many of their compounds, so one that has been made can seem unstable, most of all where that element is among its competing phases.", "r²SCAN can give a metal moments that are too large, or that the real one lacks, and can choose the wrong order."], "caution": "The crystal's structure or ground state is in some doubt; see the notes after the results.", "structure": {"cell": {"a": 4.656, "b": 6.594, "c": 6.573}, "sites": [["V", "4b", 0.25, 0.1244, 0], ["Cr", "4a", 0, 0, 0.3728], ["Cr", "4b", 0.25, 0.3743, 0.2498], ["Ge", "4b", 0.25, 0.2473, 0.6245]], "relaxed_in": "r²SCAN", "starting_structure": "a calculated one from the Open Quantum Materials Database"}, "values": {"plasma_frequency_eV": 2.47, "rms_fermi_velocity_1e5_m_per_s": 2.38, "resistivity_times_mean_free_path_1e-16_ohm_m2": 20.4, "lowest_plasma_frequency_eV": 1.95, "highest_plasma_frequency_eV": 3.05, "resistivity_times_mean_free_path_along_best_axis_1e-16_ohm_m2": 13.6, "resistivity_times_mean_free_path_along_worst_axis_1e-16_ohm_m2": 31.4, "spin_polarisation_of_current_percent": 6}, "ground_state": {"method": "r²SCAN", "program": "dft", "energy_above_hull_meV_per_atom": 39, "magnetic_order": "ferrimagnetic"}, "notes_on_the_results": {"notes": ["The plasma frequency is 3.05 eV along a, 2.29 along b and 1.95 along c, with a root mean square of 2.47.", "The resistivity times λ is 13.6 × 10⁻¹⁶ Ω m² along a, 24.0 along b and 31.4 along c, with a harmonic mean of 20.4.", "The mean plasma frequency is 1.80 eV for the majority spin and 1.70 eV for the minority spin, which add in squares. In these sums the two spins have 0.23 and 0.29 states per eV and atom, with root-mean-square velocities of 2.61 and 2.18 × 10⁵ m/s. With one relaxation time, the current's spin polarisation is 6%, in favour of the majority spin.", "The remaining notes are on the crystal's structure and ground state.", "The crystal lies 39 meV per atom above another structure of this formula, one built by analogy with a form of Mn₂VGe, in space group Fm-3m.", "In its magnetic order, a distortion shifts atoms by up to 0.02 Å, which is averaged out in the structure that is given."]}, "run_times": {"this_property": ["r²SCAN single point with band energies, 5 runs (16 atoms, 448 k-points, spin-polarised): from 60 s (bands at 72 k-points) to 2.2 min (bands at 320 k-points) on 16 vCPUs (AMD EPYC), summing to 8.4 min.", "BoltzTraP2, band interpolation and Boltzmann transport, 3 runs (16 atoms): from 5 s (20 bands, 176 irreducible k-points) to 6 s (22 bands, 463 irreducible k-points) on 4 vCPUs (AMD EPYC), summing to 17 s.", "Together these used 2.2 vCPU-hours."]}}